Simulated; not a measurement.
{"formula": "CaAlSiN3", "space_group": "Cc", "property": "relaxed structure and ground state", "method": {"name": "HSEsol", "program": "dft", "in_general": "The crystal is relaxed with density functional theory in a plane-wave PAW code, using HSEsol, a hybrid of PBEsol with a quarter of exact exchange at short range, with spin. DFT starts from a learned potential's guess (PET-MAD or PET-OMat) where that lies near the starting structure, and from the starting structure too where the guess goes far. A few collinear magnetic orders are tried wherever a moment survives, and the relaxation keeps the starting symmetry unless such an order lowers it. All this is at 0 K, for perfectly ordered crystals, without zero-point energy, spin–orbit coupling, a Hubbard U or long-range dispersion forces. Here r²SCAN relaxes each crystal first and searches its magnetic orders. HSEsol then relaxes it again on a coarser k-mesh, and its energy is corrected to the usual mesh by the change that r²SCAN shows between the two. In HSE06, where we tested it, that leaves an error of about 2 meV per atom in an insulator, and up to 20 in a metal. Where both functionals give a crystal no moments and a gap of over 0.15 eV, and r²SCAN shows that the coarser mesh displaces its structure, that is corrected in the same way.", "caveats": ["HSEsol keeps HSE06's screening length, which HSE06's authors chose partly by its agreement with 13 solids' measured band gaps, and this crystal may have been among them.", "Al and Si are usually mixed on one site. Here they are ordered, in Cc."]}, "structure": {"cell": {"a": 9.806, "b": 5.619, "c": 5.006, "beta": 90.13}, "sites": [["Ca", "4a", 0, 0.1873, 0], ["Al", "4a", 0.1762, 0.3402, 0.4673], ["Si", "4a", 0.328, 0.1574, 0.9718], ["N", "4a", -0.0052, 0.2514, 0.5076], ["N", "4a", 0.2154, 0.3598, 0.1031], ["N", "4a", 0.293, 0.116, 0.6292]], "relaxed_in": "HSEsol", "starting_structure": "a guess, made by putting its elements into the structure of NaSi2N3 from the Materials Project", "before_relaxation": {"space_group": "Cc", "cell": {"a": 9.791, "b": 5.683, "c": 5.047, "beta": 90}, "sites": [["Ca", "4a", 0, 0.1641, 0], ["Al", "4a", 0.1707, 0.3461, 0.4715], ["Si", "4a", 0.3293, 0.1539, 0.9715], ["N", "4a", 0, 0.2733, 0.5141], ["N", "4a", 0.2191, 0.3747, 0.124], ["N", "4a", 0.2809, 0.1253, 0.624]]}}, "values": {"volume_Å3_per_atom": 11.49, "density_g_per_cm3": 3.3, "formation_energy_eV_per_atom": -1.499, "band_gap_eV": 4.67, "least_direct_gap_eV": 4.7, "magnetic_order": "none"}, "notes_on_the_results": {"notes": ["Relaxed CaAlSiN₃: space group Cc, 12 atoms in the primitive cell, 11.49 Å³ per atom, 3.30 g/cm³", "Neighbours: Ca has 5 N at 2.38 to 2.57 Å [1 more N at 3.15 Å]. Al has 4 N (2 at 1.86, 1 at 1.87 and 1 at 1.88 Å) [AlN₄ tetrahedron, angles 105 to 114°]. Si has 4 N (2 at 1.72 and 2 at 1.76 Å) [SiN₄ tetrahedron, angles 106 to 114°]. N1 has 1 Si at 1.72 Å, 1 Al at 1.86 Å (Si–N–Al 145°) and 3 Ca (1 at 2.47, 1 at 2.49 and 1 at 2.57 Å). N2 has 1 Si at 1.72 Å, 2 Al at 1.86 and 1.87 Å and 1 Ca at 2.38 Å. N3 has 2 Si at 1.76 Å, 1 Al at 1.88 Å and 1 Ca at 2.40 Å. The shortest Ca–Al distance is 3.03 Å, Ca–Si 3.03 Å, Si–Si 3.06 Å, Al–Si 3.07 Å, Al–Al 3.08 Å and Ca–Ca 3.27 Å.", "Formation energy: −1.499 eV per atom, from fcc Ca (space group Fm-3m), fcc Al (space group Fm-3m), Si (space group Fd-3m) and N₂ molecules.", "Magnetism: no moments.", "r²SCAN had relaxed the crystal to 11.69 Å³ per atom.", "Band gap (HSEsol): 4.67 eV, indirect, from a point near k = (0, 0, 0.17) to Γ. At their nearest, the two edges' k-points lie 0.21 Å⁻¹ apart. The least direct gap is 4.70 eV, at Γ. On this structure r²SCAN's gap is 3.85 eV, and its least direct gap is 3.88 eV. Here k is in the reciprocal axes of the conventional cell."]}, "run_times": {"this_calculation": ["The learned potential PET-MAD, first guess at the structure, which DFT may not use (12 atoms): 11 s on 4 vCPUs (AMD EPYC).", "r²SCAN single point, 4 runs (12 atoms): from 6 s (24 k-points) to 20 s (300 k-points) on 4 vCPUs (AMD EPYC), summing to 54 s.", "r²SCAN relaxation (12 atoms, 72 k-points, 5 steps): 9 s on 4 vCPUs (AMD EPYC).", "HSEsol relaxation (12 atoms, 24 k-points, 5 steps): 72 s on 16 vCPUs (AMD EPYC).", "r²SCAN single point with band energies (12 atoms, 72 k-points, bands at 122 k-points): 9 s on 16 vCPUs (AMD EPYC).", "r²SCAN single point with band energies (12 atoms, 72 k-points, bands at 15 k-points): 6 s on 4 vCPUs (AMD EPYC).", "HSEsol single point with band energies (12 atoms, 48 k-points, bands at 1 k-point): 45 s on 16 vCPUs (Intel Xeon).", "Together these used 39 vCPU-minutes."]}}